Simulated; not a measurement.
{"formula": "Hf5Sn3N", "space_group": "P6_3/mcm", "property": "relaxed structure and formation energy", "method": {"name": "r²SCAN", "program": "dft", "known_error": "On alloys and other crystals with few anions or none in our tests, it missed measured formation enthalpies by 0.05 eV per atom and volumes by 1.5% on average. Its competing phases and elements may have used any of our builds. Put on one zero, their energies agreed within 0.13 meV per atom in nine of ten, but about one magnetic run in fifty ended in another state."}, "notes": ["A learned potential took the relaxation's first steps, and DFT finished it. No distortion of lower symmetry was looked for, except any that an order of spins or orbitals brings, so the crystal may be unstable against one.", "The values with spin–orbit coupling rest on a further run, with no atom moved. All the others leave it out.", "The hull is built from a list of measured and predicted phases of these elements, in the same method. Most of those were relaxed by a learned potential and then loosely by DFT, which in a few left the potential's cell as it was.", "In our tests the cohesive energies of 22 transition metals missed by 0.4 eV per atom on average, and a compound carries its elements' errors in proportion.", "The states at the Fermi level are averaged over about 0.1 eV.", "A label such as Hf1 counts that element's sites, in the structure's order.", "The formation energy is relative to hcp Hf, grey Sn and N₂ molecules.", "Our list of phases has no other structure of this formula, so none was compared."], "structure": {"cell": {"a": 8.343, "c": 5.702}, "sites": [["Hf", "4d", "1/3", "2/3", 0], ["Hf", "6g", 0.222, 0, 0.25], ["Sn", "6g", 0.5952, 0, 0.25], ["N", "2b", 0, 0, 0]], "relaxed_in": "r²SCAN", "before_relaxation": {"source": "a calculated one from the Alexandria database", "space_group": "P6_3/mcm", "cell": {"a": 8.39, "c": 5.721}, "sites": [["Hf", "4d", "1/3", "2/3", 0], ["Hf", "6g", 0.2208, 0, 0.25], ["Sn", "6g", 0.5955, 0, 0.25], ["N", "2b", 0, 0, 0]]}}, "values": {"formation_energy_eV_per_atom": -0.777, "energy_above_hull_meV_per_atom": 0, "cohesive_energy_eV_per_atom": 5.93, "band_gap_eV": 0.0, "states_at_fermi_level_per_eV_per_atom": 0.4, "unenhanced_sommerfeld_coefficient_mJ_per_K2_per_mol_of_atoms": 0.95, "density_g_per_cm3": 12.2, "volume_Å3_per_atom": 19.1, "magnetic_order": "none", "formation_energy_with_spin_orbit_eV_per_atom": -0.78, "band_gap_with_spin_orbit_eV": 0.0, "states_at_fermi_level_with_spin_orbit_per_eV_per_atom": 0.41, "dimensions_of_bonding": 3, "is_polar": false, "nearest_neighbours_Å": {"Hf–N": 2.34, "Hf–Hf": 2.85, "Hf–Sn": 2.91}, "neighbours": {"Hf1": "8 Hf (2 at 2.85 and 6 at 3.63 Å) and 6 Sn at 2.91 Å", "Hf2": "2 N at 2.34 Å (75° apart), 5 Sn (2 at 2.93, 1 at 3.11 and 2 at 3.23 Å) and 10 Hf (2 at 3.21, 4 at 3.40 and 4 at 3.63 Å)", "Sn": "9 Hf at 2.91 to 3.23 Å and 2 Sn at 3.26 Å", "N": "6 Hf at 2.34 Å [NHf₆ octahedron, angles 87 to 93°]"}, "lowest_mixture_of_other_formulas": [{"formula": "Hf5Sn4", "space_group": "P6_3/mcm", "share_of_atoms": 0.6, "formation_energy_eV_per_atom": -0.436, "structure_is_from": "the Materials Project"}, {"formula": "HfN", "space_group": "P6_3/mmc", "share_of_atoms": 0.222, "formation_energy_eV_per_atom": -1.918, "structure_is_from": "OQMD"}, {"formula": "Hf5Sn3", "space_group": "P6_3/mcm", "share_of_atoms": 0.178, "formation_energy_eV_per_atom": -0.433, "structure_is_from": "the Materials Project"}], "energy_above_that_mixture_meV_per_atom": -12}, "notes_on_the_results": {"notes": ["The HfN in the mixture lies 39 meV per atom below a measured form, which is in space group Fm-3m (COD 1539063).", "The relaxed crystal is itself among the listed phases, one built by analogy with a form of Zr₅Sn₃N.", "No lower state came from starting with parallel or opposed spins."]}, "run_times": {"relaxation_and_ground_state": ["The learned potential PET-MAD, first guess at the structure, which DFT may not use (18 atoms): 9 s on 4 vCPUs (AMD EPYC).", "r²SCAN single point, 4 runs (18 atoms): from 29 s (150 k-points, light settings) to 62 s (324 k-points) on 4 vCPUs (Intel Xeon), summing to 2.8 min.", "r²SCAN single point, 8 runs (spin-polarised, light settings): from 15 s (18 atoms, 150 k-points) to 1.7 min (36 atoms, 108 k-points) on 16 vCPUs (Intel Xeon), summing to 5.8 min.", "r²SCAN relaxation (18 atoms, 175 k-points, 5 steps): 38 s on 16 vCPUs (Intel Xeon).", "r²SCAN single point with band energies (18 atoms, 175 k-points, bands at 78 k-points): 23 s on 16 vCPUs (Intel Xeon).", "r²SCAN single point with density of states (18 atoms, 80 k-points, 640-point k-mesh for the density of states): 22 s on 16 vCPUs (Intel Xeon).", "r²SCAN+SOC single point with density of states (18 atoms, 80 k-points, 640-point k-mesh for the density of states): 84 s on 16 vCPUs (Intel Xeon).", "Together these used 2.5 vCPU-hours."]}}